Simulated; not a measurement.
{"property": "core-level binding energies and their shifts (XPS)", "surface": "amorphous Si₃N₄ with 4.3 F and 4.3 NH per nm²", "species": "AlCl3 (aluminium trichloride), adsorbed whole. Its Al is bonded to 1 N of the surface. It accepts 1 hydrogen bond.", "structure_from": "r²SCAN+rVV10 in our DFT code relaxed it, after a search with a learned potential. It's the lowest structure found in which the adsorbate stays whole, and its reactions, which may lead lower, weren't searched for. In that functional it lies at -1.75 eV from the clean slab and the free adsorbate.", "series": ["Core levels after adsorption of the methylaluminium chlorides on amorphous Si₃N₄ with 4.3 F and 4.3 NH per nm², changing the number of Cl", "Core levels after adsorption of compounds of Al on amorphous Si₃N₄ with 4.3 F and 4.3 NH per nm², changing the ligands"], "slab": "The slab was cut from a glass that learned NEP potentials quenched from the melt, and that r²SCAN+rVV10 relaxed to zero stress. Its lower part is held, and the cut bonds there are capped with H. The learned PET-MAD-S 1.6 annealed both the glass and the slab's top, and r²SCAN+rVV10 then chose among several forms. Here its cell has 31 Si, 41 N, 18 H, 5 F, Al and 3 Cl in all, on 1.16 nm², which makes 0.86 of the added species per nm². This is one patch of 1.2 nm² of one glass, whose sites differ from each other and from other patches'. Its top has tetrahedra that share an edge, which may be unusually reactive. The clean face is metastable, as a rearranged form of a slab of 95 atoms lies about 1.7 eV lower in r²SCAN+rVV10.", "definition": "A binding energy is the energy that takes one electron out of that atom's core shell, with the other electrons relaxed and the nuclei held, as in the main line of an X-ray photoelectron spectrum (XPS). It counts from the clean face's vacuum level, with the substrate's own lines held where they are on the clean face, as spectra are aligned in practice. A measured spectrum counts from the sample's Fermi level, and so lies several eV lower, so it's the distances between the lines here, the substrate's included, that compare with one. A shift is this line less the other, so that a positive one is a higher binding energy. Its initial-state part is the change in the depth of the shell's Kohn–Sham level without a hole, and its final-state part is the rest, which is negative where the hole is better screened. Satellites, multiplets and vibrations are left out.", "method": "Plane-wave PAW DFT in VASP 6.6.1, in r²SCAN, HSE06 and PBEsol, all on that one structure, with a cutoff of 450 eV, real-space projectors, Gaussian smearing of 0.05 eV, the Γ point, and the Coulomb kernel cut off across the vacuum. The PAW files are Si_GW, N_GW, H, F, Al_GW and Cl_GW. Each energy is the difference of two self-consistent total energies, with and without the hole (ΔSCF). The hole is spherical and has no spin, and the rest of the core is frozen. The runs have no spin. The electron leaves the slab. Our own classical correction turns the thin slab, with a hole in every cell, into a thick solid with one hole. It treats the hole as a charge in a layered dielectric (after Komsa and Pasquarello, Phys. Rev. Lett. 110, 095505, 2013), whose permittivity is the slab's own answer to a field in r²SCAN. With a hole the bands' fillings are held, with few or no empty bands, so VASP's warnings of too few bands and of their order are expected. The energy is minimised until a step gains under 3 meV, or for at most 16 steps (twice, if those still gain over 30), in PBEsol from the ground state's orbitals, and then in each other functional from the last one's. That aims at the state which grows out of the ground state, though where the hole pulls an empty level down, electrons can drift into it. Charges are Bader's, from critic2, and count the hole's own. They're only a rough guide to a shift, since a hole makes its atom's basin swell, and the border between two atoms of one element moves easily. So a species' gain of Bader electrons overstates what the hole draws from the slab, most of all where its atom is bonded to the surface. A bond here is a distance within about 0.4 Å of the sum of two covalent radii.", "scale": "The calculation gives only differences, so each functional is made to match one measured line of each element, which no shift depends on: Al 2p3/2 at 72.7 eV from the Fermi level in aluminium (as given by Preobrajenski et al., 2021), with HSE06 made to match r²SCAN on AlCl3 gas instead; Cl 2p3/2 at 207.39 eV in HCl gas (as given by Beach, 1985); N 1s at 405.52 eV in NH3 gas (as given by Jana and Herbert, 2023); Si 2p3/2 at 107.1 eV in SiH4 gas (our estimate from the 107.3 eV that Ozaki et al., 2016 give for Si 2p, which we take for the doublet's centre). ", "known_errors": "Our lab check was on OH, water and small molecules on oxides, half of them on TiO₂. r²SCAN missed 14 measured shifts between two lines of one element in one sample by 0.30 eV on average, or 11% of their mean size (HSE06 by 0.31 eV and PBEsol by 0.29 eV), and by 1.1 at most, and had the right sign in 14 of the 14 of 0.2 eV or more. It missed 4 distances between lines of unlike elements by 0.34 eV on average, or 0.16% (HSE06 by 0.26 eV and PBEsol by 0.53 eV), and by 0.5 at most. That met our own marks. It had no case like this one, with such a species on this sort of substrate, so these values' errors may be larger. The scale of Al is set in a metallic crystal, and carries over to other materials less well. On such scales r²SCAN's binding energies of gases were off from measurements by -0.1 to +0.1 eV for Sn, -1.2 to -0.3 eV for Ti, -1.1 to -0.3 eV for Cr, +0.3 to +0.4 eV for Fe and +0.2 to +0.9 eV for Co (at most 0.3%), and no other element was tested. A distance between such a line and another element's has that error too, and shifts between like compounds should be surer. On the molecules by which we chose the PAW files, r²SCAN's shifts differed on average from those of all-electron PySCF, whose whole core relaxes, by 0.15 eV for Al (6%; 6 molecules; 0.09 eV in the final-state part alone), 0.09 eV for Cl (3%; 7 molecules; 0.03 eV in the final-state part alone), 0.04 eV for N (1%; 8 molecules; 0.02 eV in the final-state part alone) and 0.18 eV for Si (7%; 6 molecules; 0.11 eV in the final-state part alone). In tests on a few insulators and semiconductors, a line moved by 0.03 eV on average and 0.16 at most with the holes twice as far apart, at the same coverage (21 holes, in PBEsol); by 0.03 eV on average and 0.10 at most with a thicker slab (9 holes, in PBEsol); by 0.01 eV on average and 0.08 at most with a finer k-mesh (15 holes, in PBEsol); by 0.03 eV on average and 0.13 at most with a cutoff of 600 eV and exact projectors (9 holes, in r²SCAN). Between our thin slabs of one compound, the distance of the substrate's own lines from each other varies by up to about 0.4 eV (0.7 in SrTiO₃). No shift of a surface species from a free molecule was checked against measurements, and such a one also has the error of the face's vacuum level. The lines are for this coverage, and include the field of the species in the other cells. In three PBEsol tests outside metals, a quarter of the coverage moved a line by 0.14 to 0.37 eV, or 14 to 27% of the species' change to the vacuum level. A line also depends on its structure: bonds 0.02 Å shorter moved one molecule's Hf 4f by 0.22 eV.", "substrate": {"about": "Its own lines are of a hole on one atom near the clean slab's middle, which is only 5 Å under its outermost atoms, moved by their initial-state shifts to the mean of that element's atoms there.", "binding_energy_eV": {"Si 2p3/2": {"r²SCAN": 107.01, "HSE06": 107.09, "PBEsol": 106.86}, "N 1s": {"r²SCAN": 402.81, "HSE06": 402.91, "PBEsol": 402.93}}, "standard_deviation_of_those_atoms'_levels_in_r²SCAN_eV": {"Si": 0.25, "N": 0.38}, "electronic_permittivity_in_the_slab's_middle_in_r²SCAN": 4.0, "change_of_the_vacuum_level_from_the_clean_face's_in_r²SCAN_eV": 1.42}, "lines": [{"line": "Al 2p3/2", "atom": "Al1", "which_is": "Al in AlCl3, bonded to 3 Cl, and to N of the surface", "atoms_like_it_with_itself": 1, "bond_lengths_ang": {"Cl": [2.1, 2.12, 2.14], "surface N": [1.95]}, "height_over_the_clean_face's_outermost_heavy_atom_ang": 1.0, "binding_energy_eV": {"r²SCAN": 79.61, "HSE06": 79.56, "PBEsol": 79.36}, "shifts": [{"from": "free AlCl3's Al bonded to 3 Cl", "eV": {"r²SCAN": -3.03, "HSE06": -3.08, "PBEsol": -3.05}, "initial-state_part_in_r²SCAN_eV": -1.85, "final-state_part_in_r²SCAN_eV": -1.18}], "in_r²SCAN": {"bader_charge_without_and_with_the_hole_e": [2.39, 2.6], "species'_gain_of_bader_electrons_with_the_hole": 0.19, "correction_for_the_hole's_images_already_included_eV": 2.73}}, {"line": "Cl 2p3/2", "atom": "Cl2", "which_is": "Cl in AlCl3, bonded to Al", "atoms_like_it_with_itself": 3, "bond_lengths_ang": {"Al": [2.14]}, "height_over_the_clean_face's_outermost_heavy_atom_ang": 1.1, "binding_energy_eV": {"r²SCAN": 203.71, "HSE06": 203.68, "PBEsol": 203.71}, "shifts": [{"from": "free AlCl3's Cl bonded to Al", "eV": {"r²SCAN": -2.72, "HSE06": -2.74, "PBEsol": -2.73}, "initial-state_part_in_r²SCAN_eV": -1.62, "final-state_part_in_r²SCAN_eV": -1.1}], "in_r²SCAN": {"bader_charge_without_and_with_the_hole_e": [-0.81, 0.02], "species'_gain_of_bader_electrons_with_the_hole": 0.09, "range_of_the_like_atoms'_initial-state_shifts_from_this_one_eV": [-0.2, 0.19], "correction_for_the_hole's_images_already_included_eV": 2.75}}, {"line": "N 1s", "atom": "N3", "which_is": "surface N bonded to H and 2 Si, and to Al of the species", "atoms_like_it_with_itself": 1, "bond_lengths_ang": {"H": [1.03], "Si": [1.8, 1.83], "species Al": [1.95]}, "height_over_the_clean_face's_outermost_heavy_atom_ang": -0.8, "binding_energy_eV": {"r²SCAN": 403.95, "HSE06": 404.04, "PBEsol": 403.97}, "shifts": [{"from": "the substrate's own line", "eV": {"r²SCAN": 1.13, "HSE06": 1.13, "PBEsol": 1.03}, "initial-state_part_in_r²SCAN_eV": 0.87, "final-state_part_in_r²SCAN_eV": 0.26}], "in_r²SCAN": {"bader_charge_without_and_with_the_hole_e": [-2.03, -1.63], "correction_for_the_hole's_images_already_included_eV": 2.43}}], "agreement_of_the_functionals": {"shifts_whose_sign_they_agree_on": 3, "shifts_whose_sign_they_disagree_on": 0, "their_mean_span": "0.06 eV, or 2% of the shifts' mean size"}, "clean_face's_top_atoms'_binding_energies_in_r²SCAN_eV": ["N bonded to H and 2 Si, 1.8 Å deep: 403.38", "N bonded to 3 Si, 3.1 Å deep: 402.11", "N bonded to 3 Si, 2.1 Å deep: 403.18"], "structure": {"about": "In Å, with z along the outward normal. The atoms with lines are numbered, and the rest of the species and the slab's nearest atoms follow.", "cell_ang": [[10.728, 0.0, 0.0], [0.593, 10.854, 0.0], [0.0, 0.0, 21.0]], "atoms": ["Al1 0.00 0.00 0.00", "Cl2 -1.28 -1.70 0.14", "N3 0.77 -0.41 -1.75", "Cl -1.09 1.82 -0.14", "Cl 1.66 0.04 1.29", "H 1.06 -1.36 -1.53", "Si 2.00 0.38 -2.82", "Si -0.27 -0.45 -3.25", "H -2.63 1.96 -1.85", "N 0.77 0.72 -3.96", "N 0.22 -1.94 -3.93", "N 2.86 -0.99 -3.52", "N 2.74 1.86 -2.33", "N -1.93 -0.14 -3.26", "H -2.15 -3.49 -2.25", "F 1.26 3.73 -0.98", "N -2.98 2.21 -2.77", "F -3.91 -1.43 -1.84", "Si 1.80 -1.93 -4.56", "F -1.92 -5.94 -1.91"]}, "run_times": ["the ground state of a slab in VASP, in PBEsol and then r²SCAN and then HSE06, with its answer to a field (99 atoms): 600 s on 16 vCPUs (AMD EPYC).", "a core hole of a slab in VASP, in PBEsol and then r²SCAN and then HSE06, 3 runs (99 atoms): 257 to 373 s each on 16 vCPUs (Intel Xeon)."]}